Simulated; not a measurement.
{"formula": "CuAlCr4Te8", "space_group": "F-43m", "property": "effective masses", "method": {"name": "r²SCAN+rVV10 without spin–orbit coupling or phonons, as the bare bands' conductivity masses, averaged over each edge's carriers at 300 K", "program": "The DFT code and BoltzTraP2 26.3.1", "known_error": "We have no test on magnets, whose masses depend strongly on the functional."}, "notes": ["The distance to the next band is the least at one k-point, among the states within 0.1 eV of the edge.", "The masses are averaged over magnetic domains.", "Spin–orbit coupling splits a degenerate valence top, and in our tests on nine cubic crystals made the holes' density-of-states mass 1.8 times lighter.", "The moments are held in their order, which a real crystal may have lost at 300 K. Another order, even of nearly the same energy, can halve or double a heavy mass.", "The remaining notes are on the crystal's structure and ground state.", "The ground state's band edges weren't searched for again with spin–orbit coupling, so its gap with that may be too wide. The ground state's two gaps alone don't show whether spin–orbit coupling has inverted the bands.", "Without a U, the gap in r²SCAN+rVV10 of a compound with moments on an open d shell can be several times too narrow.", "With spin–orbit coupling a gap in r²SCAN+rVV10 is usually too narrow, unless the bands are inverted, so it needn't be nearer the real one than the gap without.", "r²SCAN+rVV10 can choose the wrong magnetic order, or give one to a crystal that really has none."], "caution": "Some of these results are doubtful; see the notes after them.", "values": {"electron_mass_mₑ": 1.2, "electron_density_of_states_mass_mₑ": 1.5, "effective_density_of_conduction_states_at_300_K_per_cm3": 4.7e+19, "distance_to_the_next_conduction_band_of_its_spin_eV": 0.07, "hole_mass_mₑ": 0.71, "hole_density_of_states_mass_mₑ": 1.2, "effective_density_of_valence_states_at_300_K_per_cm3": 3.5e+19, "distance_to_the_next_valence_band_of_its_spin_eV": 0.0}, "structure": {"cell": {"a": 11.305}, "sites": [["Cu", "4a", 0, 0, 0], ["Al", "4c", 0.25, 0.25, 0.25], ["Cr", "16e", 0.6285, 0.6285, 0.6285], ["Te", "16e", 0.384, 0.384, 0.384], ["Te", "16e", 0.8679, 0.8679, 0.8679]], "relaxed_in": "r²SCAN+rVV10", "starting_structure": "a calculated one, made by putting other elements into a structure from the Materials Project or the Crystallography Open Database and relaxing it with the learned potential PET-OMat"}, "ground_state": {"method": "r²SCAN+rVV10", "program": "dft", "energy_above_hull_meV_per_atom": 0, "magnetic_order": "antiferromagnetic", "kind_of_order_is_decided_in_this_method": false}, "notes_on_the_results": {"notes": ["Spin–orbit coupling, which is left out, takes much of r²SCAN+rVV10's gap, so the real masses may be far from these, and even several times lighter.", "Two bands of one spin meet at the valence top.", "The gap of these bands, 0.39 eV, is well under HSE06's, 0.72, but HSE06 can overstate the gaps of such compounds, so either may be the nearer.", "The real crystal may be a metal, without these band edges.", "The magnetic cell is twice as large as the crystal's primitive cell. That folds the bands, so the next band can be the same one, brought from another wavevector.", "The remaining notes are on the crystal's structure and ground state.", "The magnetic order is undecided, since the lowest states are too close to rank with confidence.", "The gap depends on the order: in r²SCAN+rVV10 and on the same k-points, another state, with a net moment of 12.0 μB per formula unit, has no gap."]}, "run_times": {"this_property": ["r²SCAN+rVV10 single point with band energies, 8 runs (28 atoms, 216 k-points, spin-polarised): from 3.3 min (bands at 16 k-points) to 11 min (bands at 160 k-points) on 16 vCPUs, summing to 45 min.", "BoltzTraP2, band interpolation and Boltzmann transport (28 atoms, 18 bands, 380 irreducible k-points): 7 s on 4 vCPUs (AMD EPYC).", "Together these used 12 vCPU-hours."]}}